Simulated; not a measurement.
{"formula": "Ba2TiSnO6", "space_group": "Fm-3m", "property": "lattice thermal conductivity", "of": {"temperature_K": 600}, "method": {"name": "the phonons' Boltzmann equation with three-phonon, four-phonon and isotope scattering, and wave-like tunnelling between branches, on forces from r²SCAN", "program": "The DFT code, phono3py 4.13 and FourPhonon 1.3, with our own scripts for the force constants", "known_error": "In our test of r²SCAN near 300 K on 7 crystals with such strongly damped phonons, it was typically a factor of 1.4 from the measured value, and mostly too low."}, "notes": ["The crystal is taken as perfectly ordered, and any mixing of its elements on one kind of site, as in a solid solution, would usually lower the conductivity, and greatly if their masses differ widely.", "The conductivity is a mean over directions, for the perfect lattice as it is at 0 K, whether or not that survives to this temperature.", "The force constants were fitted to the forces in 52 randomly displaced supercells, with Born charges found by perturbation theory with r²SCAN.", "The strongest bonds set the cubic forces' share, which says little of a loosely held atom.", "The carriers' medians are weighted by the heat that each mode carries, and that of the free path needn't be the product of the other two. These medians follow whichever modes still carry the heat, so more scattering can raise them.", "Branches are counted from the lowest at each wavevector.", "The phonons' mesh has 729 wavevectors, and a listed mode's share of the heat is that of all its equivalent wavevectors together. The modes nearest Γ also stand for the longer waves that the mesh misses, so their shares, and those of the lowest frequencies, depend on the mesh.", "Tunnelling between branches is in the conductivity, and is left out of the shares of the heat and of the medians.", "Wavevectors q are in the reciprocal axes of the conventional cell.", "The values leave out spin–orbit coupling.", "The remaining notes are on the crystal's structure and ground state.", "In a wide-gap oxide of Ti, V, Nb, Ta, Mo or W, the gap in r²SCAN is typically 0 to 15% below the measured edge of absorption, by our tests."], "caution": "Some of these results are doubtful; see the notes after them.", "values": {"conductivity_W_per_m_K": 4.1, "isotopically_pure_conductivity_W_per_m_K": 4.1, "conductivity_in_100_nm_grains_W_per_m_K": 3.3, "frequency_below_which_heat_is_carried_in_100_nm_grains_cm-1": {"50%": 93, "90%": 313}, "percent_of_heat_by_the_lowest_three_branches_in_100_nm_grains": 55, "lattice_thermal_diffusivity_mm2_per_s": 1.4, "isochoric_heat_capacity_MJ_per_m3_K": 2.92, "heat_carriers": {"median_free_path_nm": 18, "median_speed_km_per_s": 3.3, "median_lifetime_ps": 4.3, "percent_of_heat_capacity_that_carries_half_the_heat": 0.76}, "frequency_below_which_heat_is_carried_cm-1": {"50%": 78, "90%": 295}, "percent_of_heat_by_frequency_cm-1": {"0 to 50": 18, "50 to 100": 46, "100 to 150": 5, "150 to 200": 12, "200 to 250": 6, "250 to 300": 4, "300 to 350": 4, "350 to 400": 2, "over 400": 3}, "percent_of_heat_by_branch": {"1": 18, "2": 23, "3": 25, "4": 1, "5": 1, "6": 2, "7 to 30": 31}, "modes_that_carry_the_most_heat": [{"branch": 3, "at": "q = (1/9, 1/9, 1/9)", "equivalent_wavevectors": 8, "frequency_cm-1": 54, "speed_km_per_s": 6.5, "lifetime_ps": 16, "percent_of_heat": 12.3}, {"branch": 1, "at": "q = (2/9, 0, 0)", "equivalent_wavevectors": 6, "frequency_cm-1": 37, "speed_km_per_s": 3.8, "lifetime_ps": 25, "percent_of_heat": 4.5}, {"branch": 2, "at": "q = (2/9, 0, 0)", "equivalent_wavevectors": 6, "frequency_cm-1": 37, "speed_km_per_s": 3.8, "lifetime_ps": 25, "percent_of_heat": 4.5}, {"branch": 2, "at": "q = (2/9, 2/9, 0)", "equivalent_wavevectors": 12, "frequency_cm-1": 51, "speed_km_per_s": 3.6, "lifetime_ps": 15, "percent_of_heat": 3.9}, {"branch": 1, "at": "q = (1/9, 1/9, 1/9)", "equivalent_wavevectors": 8, "frequency_cm-1": 30, "speed_km_per_s": 3.7, "lifetime_ps": 16, "percent_of_heat": 3.7}, {"branch": 2, "at": "q = (1/9, 1/9, 1/9)", "equivalent_wavevectors": 8, "frequency_cm-1": 30, "speed_km_per_s": 3.7, "lifetime_ps": 16, "percent_of_heat": 3.7}, {"branch": 3, "at": "q = (1/3, 1/9, 1/9)", "equivalent_wavevectors": 24, "frequency_cm-1": 93, "speed_km_per_s": 4.7, "lifetime_ps": 4.3, "percent_of_heat": 3.6}, {"branch": 3, "at": "q = (2/9, 0, 0)", "equivalent_wavevectors": 6, "frequency_cm-1": 58, "speed_km_per_s": 5.9, "lifetime_ps": 8.0, "percent_of_heat": 3.4}], "heat_capacity_weighted_anharmonic_linewidth_percent_of_frequency": 5.0, "cubic_forces_at_classical_thermal_displacements_percent_of_harmonic": 20, "four_phonon_percent_of_heat_carrying_phonons_scattering": 11, "tunnelling_percent_of_conductivity": 15}, "structure": {"cell": {"a": 8.124}, "sites": [["Ba", "8c", 0.25, 0.25, 0.25], ["Ti", "4a", 0, 0, 0], ["Sn", "4b", 0.5, 0.5, 0.5], ["O", "24e", 0.2441, 0, 0]], "relaxed_in": "r²SCAN", "starting_structure": "a calculated one from the Alexandria database"}, "ground_state": {"method": "r²SCAN", "program": "dft", "energy_above_hull_meV_per_atom": 0, "magnetic_order": "none"}, "notes_on_the_results": {"notes": ["The conductivity would be 11% higher without four-phonon scattering, and unchanged in the relaxation-time approximation.", "Our own correction for the longest sound waves, which phono3py's mesh samples poorly, gives 13% of the conductivity.", "The grains' walls are taken to scatter every phonon. The conductivity in grains includes 0.63 W/(m K) of tunnelling, which was calculated again with the walls' scattering added to the modes' widths.", "Tunnelling isn't calculated again for the mean values without four-phonon scattering and with one isotope of each element, but is held at 0.63 W/(m K).", "By the fitted force constants, the lowest optical mode at Γ is 127 cm⁻¹, with 100% of its kinetic energy on Ba; and the lowest mode of the waves that double the cell, at L, is 100 cm⁻¹, moving the atoms mostly across the wavevector, with 83% of its kinetic energy on Ba and 12% on Sn. A mode can be low because its atoms are heavy, so these shares needn't show which atom is held most loosely.", "At 600 K its phonons are strongly damped. Heat then also shifts their frequencies, which is left out, and can change the value by a third or more.", "A separate calculation of its harmonic spectrum, by frozen waves, found no imaginary mode at its own wavevectors."]}, "run_times": {"this_property": ["Drawing of randomly displaced supercells: 1 s on 4 vCPUs (AMD EPYC).", "r²SCAN single point, 40 runs: from 12 s (30 atoms, 9 k-points) to 24 s (50 atoms, 2×2×2 k-mesh) on 4 vCPUs (AMD EPYC), summing to 12 min.", "r²SCAN single point, 16 runs (50 atoms): from 7 s to 11 s (both of those: 9 k-points) on 16 vCPUs (AMD EPYC), summing to 2.4 min.", "r²SCAN DFPT permittivity and Born charges with their ground state (10 atoms, 4×4×4 k-mesh, further k-points of its own for the field's response): 16 s on 4 vCPUs (AMD EPYC).", "phono3py and FourPhonon, phonon Boltzmann transport with three-phonon scattering and randomly sampled four-phonon processes, after a fit of force constants to given forces (10 atoms, 729 three-phonon q-points): 50 s on 16 vCPUs (AMD EPYC).", "Together these used 1.7 vCPU-hours."]}}